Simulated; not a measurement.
{"formula": "BaSr3Zr4O12", "space_group": "Pm", "property": "surface energy and band edges", "of": {"face": "(0 0 1)", "terminations": ["2 O, with Sr at 1.14 Å and Zr2O2 at 1.27 Å beneath it as cut", "2 O, with O at 1.13 Å beneath it as cut"]}, "method": {"name": "r²SCAN on a slab", "program": "dft"}, "notes": ["The cut breaks 8.3 Sr–O (2.68 to 3.15 Å), 8.3 Zr–O (2.09 to 2.11 Å) and 6.2 Ba–O (2.89 to 2.91 Å) bonds per nm², besides 2.1 Sr–O (3.23 Å) contacts, for the two new faces together.", "The slab's two sides differ, so its energy and stress are their means, and any pair of numbers is in the order of the terminations.", "The slab is bare and stoichiometric. A learned potential (PET-OMat) chose its cut.", "The remaining notes are on the crystal's structure and ground state.", "The gap in r²SCAN is typically 20 to 30% too narrow, by our tests."], "caution": "Some of these results are doubtful; see the notes after them.", "structure": {"cell": {"a": 5.845, "b": 8.259, "c": 5.862, "beta": 90.18}, "sites": [["Ba", "1a", 0.0002, 0, 0.0014], ["Sr", "1a", 0.4896, 0, 0.4873], ["Sr", "1b", 0.4981, 0.5, 0.5337], ["Sr", "1b", 0.9905, 0.5, 0.0411], ["Zr", "2c", 0.4952, 0.2531, 0.0117], ["Zr", "2c", 0.9963, 0.2524, 0.5154], ["O", "1a", 0.5437, 0, 0.0366], ["O", "1a", 0.9279, 0, 0.5099], ["O", "1b", 0.064, 0.5, 0.5087], ["O", "1b", 0.4231, 0.5, 0.9853], ["O", "2c", 0.2226, 0.2294, 0.2386], ["O", "2c", 0.2803, 0.2126, 0.7285], ["O", "2c", 0.7212, 0.2909, 0.2878], ["O", "2c", 0.7764, 0.2862, 0.7926]], "relaxed_in": "r²SCAN", "starting_structure": "a calculated one from the Materials Project", "slab": {"atoms": 60, "thickness_A": 17.6, "surface_cell": {"a": 5.84, "b": 8.26, "gamma": 90.0}}}, "values": {"mean_surface_energy_J_per_m2": null, "ionisation_energy_eV": null, "electron_affinity_eV": null}, "ground_state": {"method": "r²SCAN", "program": "dft", "energy_above_hull_meV_per_atom": 9, "magnetic_order": "none"}, "notes_on_the_results": {"notes": ["As cut, the slab has an electric field inside, from a polar cut or from charge that passes between its sides, and it wasn't relaxed. Another termination of this face needn't have one. Such a field tilts a slab's levels, and makes its energy depend on its thickness. So its figures are unreliable, and none is given as a value."], "on_the_method": {"known_error": "None applies, since it gives no value."}}, "run_times": {"this_property": ["The learned potential PET-OMat, first guess at the structure, which DFT may not use (20 atoms): 9 s on 4 vCPUs (Intel Xeon).", "The learned potential PET-OMat, screening and relaxations of candidate slabs, 5 runs (at most 128 atoms): from 1.9 min (1 face) to 11 min (13 faces) on 16 vCPUs, summing to 20 min.", "r²SCAN single point, 4 runs (16 k-points, cell with vacuum): from 26 s (40 atoms) to 44 s (60 atoms) on 16 vCPUs (AMD EPYC), summing to 2.4 min.", "r²SCAN single point, 9 runs: from 15 s (20 atoms, 54 k-points) to 8.2 min (100 atoms, 9 k-points, cell with vacuum) on 4 vCPUs, summing to 19 min.", "r²SCAN relaxation in a fixed cell (40 atoms, 9 k-points, cell with vacuum, 6 steps): 68 s on 4 vCPUs (AMD EPYC 9R45).", "r²SCAN relaxation in a fixed cell, 2 runs (9 k-points, cell with vacuum): 35 s (60 atoms, 8 steps) and 46 s (40 atoms, 10 steps) on 16 vCPUs (AMD EPYC).", "r²SCAN single point with band energies, 2 runs (60 atoms, 16 k-points, bands at 38 k-points, cell with vacuum): 95 s to 1.8 min each on 16 vCPUs.", "r²SCAN single point with band energies (20 atoms, 24 k-points, bands at 1 k-point): 11 s on 4 vCPUs (AMD EPYC).", "HSE06 single point with band energies (20 atoms, 24 k-points, bands at 2 k-points): 47 s on 16 vCPUs (Intel Xeon).", "r²SCAN single point, 7 runs (cell with vacuum): from 18 s (40 atoms, 9 k-points) to 36 s (60 atoms, 12 k-points) on 16 vCPUs, summing to 3.2 min.", "r²SCAN single point (20 atoms, 60 k-points): 20 s on 4 vCPUs (AMD EPYC).", "HSE06 single point, 2 runs (40 atoms, 9 k-points, cell with vacuum): 52 to 56 s each on 16 vCPUs.", "r²SCAN relaxation in a fixed cell (60 atoms, 9 k-points, cell with vacuum, 8 steps): 53 s on 16 vCPUs (AMD EPYC).", "r²SCAN single point with band energies (20 atoms, 24 k-points, bands at 1 k-point): 10 s on 4 vCPUs (Intel Xeon 6975P-C).", "Together these used 10 vCPU-hours.", "These runs were for 10 cuts of its faces together."]}}